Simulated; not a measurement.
{"formula": "Rh7In", "space_group": "Fm-3m", "property": "electric field gradients and quadrupole couplings", "method": {"name": "r²SCAN", "program": "dft", "known_error": "In our tests on 74 crystals, 83 quadrupole couplings of various elements lay typically 10% from the measured ones, and within 25% four times in five, though small ones can be far off."}, "notes": ["The gradients are for atoms at rest. Vzz is the tensor's principal value of largest size. A site's number counts its element's sites in the structure's order.", "Spin–orbit coupling is left out, which can move the gradients at and beside In. In our tests it moved some heavy elements' by next to nothing, and Bi's in Bi₂Se₃ by over half."], "caution": "Some of these results are doubtful; see the notes after them.", "values": {"sites": {"Rh1": {"Vzz_1e21_V_per_m2": 0.0}, "Rh2": {"Vzz_1e21_V_per_m2": 4.74, "asymmetry": 0.93, "Vzz_axis": "along ⟨110⟩ (towards a neighbouring Rh)"}, "In": {"Vzz_1e21_V_per_m2": 0.0}}}, "structure": {"cell": {"a": 7.715}, "sites": [["Rh", "4a", 0, 0, 0], ["Rh", "24d", 0, 0.25, 0.25], ["In", "4b", 0.5, 0.5, 0.5]], "relaxed_in": "r²SCAN", "starting_structure": "a calculated one from the Alexandria database"}, "ground_state": {"method": "r²SCAN", "program": "dft", "energy_above_hull_meV_per_atom": 30, "magnetic_order": "none"}, "notes_on_the_results": {"notes": ["By Löwdin's projections, Rh2's d orbitals hold 8.23 electrons, and dxy + dx²−y² − (dxz + dyz)/2 − dz² is +0.14, with z along the axis of Vzz. These counts move charge from anions to cations, so they compare only between sites with like neighbours, and to about 0.03 electron. A positive imbalance makes Vzz more positive, but uneven p orbitals, which aren't counted, often outweigh it.", "Where the asymmetry is near 1, Vzz's sign and axis say little."]}, "run_times": {"this_property": ["r²SCAN single point with electric field gradients, 2 runs (8 atoms): 12 s (12×12×12 k-mesh) and 18 s (15×15×15 k-mesh) on 4 vCPUs (AMD EPYC).", "r²SCAN single point (8 atoms, 9×9×9 k-mesh): 9 s on 4 vCPUs (AMD EPYC).", "Together these used 2.6 vCPU-minutes."]}}